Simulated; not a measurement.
{"series": "Guests making the same hops into vacancies of amorphous WN, in which only the guest changes", "guest": "Rh", "host": "amorphous WN", "what": "One Rh atom on a site of W, hopping into a vacancy of that site's element beside it. A real glass needn't diffuse by vacancies, which can close up, above all when it's warm.", "method": "Plane-wave PAW DFT in our DFT code, in neutral cells at the host's own lattice, with a Gaussian smearing of 0.1 eV and no vibrational terms. r²SCAN relaxed the atoms to about 0.025 eV/Å, and ran climbing-image elastic bands to 0.06, at the one k-point (¼, ¼, ¼) and without the program's default test that a top has only one unstable direction. Its energies are single points with a search for lower electronic states, on a shifted 2×2×2 mesh, with a smooth cutoff centred on 510 eV, and are extrapolated to no smearing. PBEsol and RPBE have the same structures, scaled to the host's volume in that functional, with no relaxation or search of their own, so a very low barrier can come out negative. They start from r²SCAN's state, or for a foreign guest from V to Ni afresh, with a moment on it.", "search": "The learned potential PET-MAD-S 1.6 tried 24 random vacancies, each with up to three of its nearest like atoms. 24 stayed open at both ends of a hop with a barrier, and each took its easiest such hop. r²SCAN ran 12 of them for the host's own atom, and these are among those that it confirmed. So they aren't a fair sample of all its sites, and probably favour that atom over a guest. A guest starts from that atom's band. The potential also relaxed three bowed paths for it, and r²SCAN ran the lowest that went another way, if that was about as low. Other neighbours' hops, and the vacancy's way back round the guest, weren't tried.", "definitions": "The substitution energy is that of exchanging a host atom for the guest, with both elements as reservoirs. It and the binding count from any lower state to which the host relaxed once its atom was put back (host_settled_by_eV). A vacancy's formation energy is against its own element too. The binding is positive where the guest makes the vacancy cheaper to form. The barrier is the path's top over its start. The activation over the host's own atom is the guest's barrier, less that atom's on the same hop and less the binding. An element's reference is its crystal, relaxed in each functional: face-centred cubic Rh; body-centred cubic W. A rate is (kT/h) exp(−barrier/kT), with that prefactor assumed, for a guest that is already at the start. It ignores the hop back, and so is no rate of diffusion. Neighbours lie within 0.45 Å of the sum of the two covalent radii. Charges and volumes are Bader's, and are null where the program warned of unstable basins at or beside the guest, and for Be, whose charges proved erratic. Moments are Hirshfeld's, and in a host that is otherwise no magnet a small one on the cell alone may be an artefact. atoms_near lists those within 3.6 Å of the guest, by their x, y and z from it in Å. band is at the one k-point, and gives each image's distance of the guest from its start in Å, and its energy in eV. Of the other bands, an unfinished one was usually stopped as too high, so its top is no saddle, and one to no well ends under 0.05 eV below its top. band's_warnings are the program's own codes. estimated_change_at_a_relaxed_volume_eV comes from the pressures and the bulk modulus, and isn't included in any value.", "lab_check": "This sort of host hasn't been checked. In metallic glasses, changes between guests in the main method's mean activation over the host's own atom missed those in measured activation energies of diffusion by 105% of their size.", "known_errors": "Sites differ, and one guest's barriers in one host scatter by a median 60% of their mean. A missed path leaves a barrier too high. Twice as many bowed paths from another seed moved 48 barriers by a mean of 0.000 eV (0.0% of their mean size). Going from the one k-point to the mesh moved 1309 barriers of voids and vacancies by a mean of 0.05 eV (5% of their mean size), and a 3×3×3 mesh then moved 16 voids' barriers by a mean of 0.02 eV (1% of their mean size). VASP's r²SCAN, on the same structures, differed from 23 barriers by a mean of 0.005 eV (0.5% of their mean size). The test of a top's order left 13 voids' barriers unchanged, 12 of them in metallic glasses. Three more, in trial cells of nitrides, gave no comparison, as the repeat found a lower start. No larger cell was tried.", "the_host": {"cells": "3 periodic cells with no surface, chosen from four or five for a low energy and no strong Bragg peak, though so small a cell can be partly ordered or demixed. Learned potentials quenched them from the melt (NEP89, under 1 GPa, at about 200 and 500 K/ps; PET-MAD-S 1.6 at about 300 K/ps), with springs to keep hot anions from pairing. The learned PET-MAD-S 1.6 annealed each briefly and kept whichever of 360 or more local disturbances, swaps of unlike atoms among them, lowered it, and r²SCAN relaxed it to about zero stress. Such a glass can still settle further, and a deposited film can be more porous, less pure or crystalline.", "atoms_in_a_cell": {"N": 56, "W": 56}, "in_r²SCAN_without_spin": {"density_g_cm3": 14.01, "one_cell's_rough_bulk_modulus_GPa": 280, "states_at_the_Fermi_level_per_eV_and_atom": 0.3, "mean_Bader_charges_e": {"N": -1.47, "W": 1.47}}}, "over_the_hops": {"on_W_sites": {"substitution_energy_eV": {"count": 4, "mean": {"r²SCAN": 0.83, "PBEsol": 1.05, "RPBE": 0.76}, "r²SCAN's_range": [0.09], "r²SCAN's_standard_error": 0.28, "methods'_agreement_beyond_0.05_eV": {"on_each_member's_sign": {"agree": 4, "disagree": 0}, "on_each_pair's_order": {"agree": 6, "disagree": 0}}}, "binding_to_the_vacancy_eV": {"count": 2, "mean": {"r²SCAN": -0.25, "PBEsol": -0.14, "RPBE": -0.33}, "r²SCAN's_range": [-1.11, 0.62], "r²SCAN's_standard_error": 0.86, "methods'_agreement_beyond_0.05_eV": {"on_each_member's_sign": {"agree": 2, "disagree": 0}, "on_each_pair's_order": {"agree": 1, "disagree": 0}}}, "barrier_eV": {"count": 4, "mean": {"r²SCAN": 0.82, "PBEsol": 0.8, "RPBE": 0.8}, "r²SCAN's_range": [0.11, 1.69], "r²SCAN's_standard_error": 0.33, "methods'_agreement_beyond_0.05_eV": {"on_each_member's_sign": {"agree": 4, "disagree": 0}, "on_each_pair's_order": {"agree": 6, "disagree": 0}}}, "activation_over_the_host's_own_atom_eV": {"count": 2, "mean": {"PBEsol": -0.55, "RPBE": -0.42}, "r²SCAN's_range": [-0.32], "r²SCAN's_standard_error": 0.1, "methods'_agreement_beyond_0.05_eV": {"on_each_member's_sign": {"agree": 2, "disagree": 0}, "on_each_pair's_order": {"agree": 1, "disagree": 0}}}}}, "hops": [{"hop": 1, "cell": 1, "between_sites_of": "W", "no_binding": "Beside the vacancy the guest led to an arrangement that is lower for the host's own atom too, and that gain would count as binding.", "doubts": ["At the start, the guest lies over 1 Å from its place in the hop of the host's own atom."], "barrier_eV": {"r²SCAN": 0.87, "PBEsol": 0.84, "RPBE": 0.84}, "end_over_start_eV": {"r²SCAN": 0.1, "PBEsol": 0.09, "RPBE": 0.22}, "substitution_energy_eV": {"r²SCAN": 0.09, "PBEsol": 0.45, "RPBE": 0.12}, "barrier_of_the_host's_own_atom_eV": {"r²SCAN": 0.86, "PBEsol": 0.86, "RPBE": 0.79}, "vacancy's_formation_energy_with_no_guest_eV": {"PBEsol": 2.28, "RPBE": 1.37}, "barrier_in_VASP_on_the_same_structures_eV": {"r²SCAN": 0.86}, "log10_of_the_hop's_rate_per_s": {"100 °C": {"r²SCAN": 1.2, "PBEsol": 1.5, "RPBE": 1.5, "spread": 0.3}, "400 °C": {"r²SCAN": 6.7, "PBEsol": 6.8, "RPBE": 6.9, "spread": 0.2}}, "in_r²SCAN": {"with_no_vacancy": {"distance_from_the_site_Å": 0.5, "neighbours": {"N": {"count": 2, "shortest_Å": 2.0, "mean_Å": 2.06}, "W": {"count": 9, "shortest_Å": 2.56, "mean_Å": 2.96}}, "charge_e": 0.01, "volume_Å³": 15.1, "moment_μB": 0.0}, "at_the_start": {"neighbours": {"N": {"count": 2, "shortest_Å": 2.0, "mean_Å": 2.02}, "W": {"count": 8, "shortest_Å": 2.67, "mean_Å": 2.98}}, "charge_e": 0.03, "volume_Å³": 16.3, "moment_μB": 0.0, "atoms_near": "N -0.21 1.29 1.52; N 0.09 -1.08 -1.73; W 1.80 -1.72 -0.98; W 1.93 1.62 -1.00; N 0.26 2.12 -1.71; N -1.04 -1.38 2.25; W 0.46 -2.44 1.40; W 0.34 -0.07 2.94; W -1.73 1.94 -1.48; W 2.68 -0.74 1.23; N 2.53 -0.04 -1.94; W -1.20 -0.66 -2.93; N -2.65 -1.97 0.38; N -2.86 0.13 -1.77; W -2.02 1.88 1.96; N -2.84 1.86 0.21; W -3.50 -0.20 0.17; W 1.10 2.59 2.13"}, "at_the_top": {"neighbours": {"N": {"count": 2, "shortest_Å": 2.0, "mean_Å": 2.02}, "W": {"count": 7, "shortest_Å": 2.67, "mean_Å": 2.99}}, "charge_e": 0.21, "volume_Å³": 16.7, "moment_μB": 0.0}, "moving_most_across_the_top": "the guest", "at_the_end": {"neighbours": {"N": {"count": 3, "shortest_Å": 1.96, "mean_Å": 2.06}, "W": {"count": 7, "shortest_Å": 2.8, "mean_Å": 3.04}}, "charge_e": 0.45, "volume_Å³": 15.0, "moment_μB": 0.0}, "jump_Å": 3.4, "neighbours_left_behind": 6, "other_atoms_that_moved_over_1_Å": [], "band": [[0.0, 0.0], [0.0, 0.06], [0.2], [0.6], [1.1, 0.6], [1.7, 0.79], [2.3, 0.33], [2.6, 0.19], [3.0, 0.09], [3.2, -0.02], [3.4, 0.03]], "band's_warnings": ["neb_end_point"], "moved_with_spin": false, "rise_in_the_cell's_pressure_from_start_to_top_GPa": -0.46, "estimated_change_at_a_relaxed_volume_eV": {"barrier": 0.01}}}, {"hop": 2, "cell": 1, "between_sites_of": "W", "no_binding": "The guest's places with and without the vacancy are 1.3 Å apart, so the difference between two sites might count as binding.", "barrier_eV": {"r²SCAN": 0.62, "PBEsol": 0.6, "RPBE": 0.69}, "end_over_start_eV": {"PBEsol": 0.3}, "substitution_energy_eV": {"r²SCAN": 0.77, "PBEsol": 0.85, "RPBE": 0.61}, "barrier_of_the_host's_own_atom_eV": {"r²SCAN": 0.85, "PBEsol": 0.78, "RPBE": 0.73}, "vacancy's_formation_energy_with_no_guest_eV": {"r²SCAN": 1.59, "PBEsol": 1.97, "RPBE": 1.27}, "log10_of_the_hop's_rate_per_s": {"100 °C": {"r²SCAN": 4.6, "PBEsol": 4.8, "RPBE": 3.5, "spread": 1.3}, "400 °C": {"r²SCAN": 8.5, "PBEsol": 8.7, "RPBE": 8.0, "spread": 0.7}}, "in_r²SCAN": {"with_no_vacancy": {"distance_from_the_site_Å": 1.0, "neighbours": {"N": {"count": 3, "shortest_Å": 2.01, "mean_Å": 2.12}, "W": {"count": 8, "shortest_Å": 2.81, "mean_Å": 2.97}}, "charge_e": 0.23, "volume_Å³": 15.8, "moment_μB": 0.0}, "at_the_start": {"neighbours": {"N": {"count": 3, "shortest_Å": 1.99, "mean_Å": 2.05}, "W": {"count": 5, "shortest_Å": 2.64, "mean_Å": 2.99}}, "charge_e": 0.41, "volume_Å³": 16.8, "moment_μB": 0.0, "atoms_near": "N -0.99 -0.82 1.52; N -0.84 -1.14 -1.48; N 1.26 0.60 1.57; W 2.14 1.54 -0.10; N 2.74 -0.37 -0.87; W 0.40 2.37 1.66; W -1.04 0.34 -2.75; W -1.00 -2.71 1.21; N -3.01 0.89 0.01; W -0.52 3.12 -0.88; W -0.25 -3.24 -1.34; N 1.27 -2.47 -2.21"}, "at_the_top": {"neighbours": {"N": {"count": 3, "shortest_Å": 1.95, "mean_Å": 2.05}, "W": {"count": 6, "shortest_Å": 2.5, "mean_Å": 2.96}}, "charge_e": 0.21, "volume_Å³": 16.1, "moment_μB": 0.0}, "moving_most_across_the_top": "the guest", "at_the_end": {"neighbours": {"N": {"count": 4, "shortest_Å": 1.99, "mean_Å": 2.06}, "W": {"count": 8, "shortest_Å": 2.71, "mean_Å": 3.01}}, "charge_e": 0.39, "volume_Å³": 15.0, "moment_μB": 0.0}, "jump_Å": 2.26, "neighbours_left_behind": 4, "other_atoms_that_moved_over_1_Å": [], "band": [[0.0, 0.0], [0.8, 0.37], [1.0, 0.48], [0.2, 0.11], [0.6, 0.44], [1.1, 0.49], [1.7], [2.1, 0.62], [2.3, 0.59]], "moved_with_spin": false, "rise_in_the_cell's_pressure_from_start_to_top_GPa": -0.01, "estimated_change_at_a_relaxed_volume_eV": {"barrier": 0.0}}}, {"hop": 3, "cell": 2, "between_sites_of": "W", "barrier_eV": {"r²SCAN": 0.11, "PBEsol": 0.1, "RPBE": 0.07}, "end_over_start_eV": {"r²SCAN": -1.88, "PBEsol": -1.84, "RPBE": -1.78}, "substitution_energy_eV": {"PBEsol": 1.59, "RPBE": 1.42}, "binding_to_the_vacancy_eV": {"r²SCAN": -1.11, "PBEsol": -1.0, "RPBE": -0.96}, "activation_over_the_host's_own_atom_eV": {"PBEsol": -0.67, "RPBE": -0.67}, "barrier_of_the_host's_own_atom_eV": {"r²SCAN": 1.75, "PBEsol": 1.77, "RPBE": 1.7}, "vacancy's_formation_energy_with_no_guest_eV": {"r²SCAN": 1.21, "PBEsol": 1.61, "RPBE": 0.85}, "log10_of_the_hop's_rate_per_s": {"100 °C": {"r²SCAN": 11.4, "PBEsol": 11.5, "RPBE": 11.9, "spread": 0.5}, "400 °C": {"r²SCAN": 12.3, "PBEsol": 12.4, "RPBE": 12.6, "spread": 0.3}}, "in_r²SCAN": {"with_no_vacancy": {"distance_from_the_site_Å": 0.2, "neighbours": {"N": {"count": 5, "shortest_Å": 2.02, "mean_Å": 2.15}, "W": {"count": 5, "shortest_Å": 2.6, "mean_Å": 2.84}}, "charge_e": 0.58, "volume_Å³": 13.8, "moment_μB": 0.0}, "at_the_start": {"neighbours": {"N": {"count": 5, "shortest_Å": 2.02, "mean_Å": 2.11}, "W": {"count": 6, "shortest_Å": 2.63, "mean_Å": 3.04}}, "charge_e": 0.71, "volume_Å³": 13.9, "moment_μB": 0.0, "atoms_near": "N 1.51 -1.13 -0.73; N 0.70 1.51 -1.21; N -2.00 0.19 -0.61; N -0.02 -1.73 1.31; N -0.56 1.24 1.72; W 0.22 2.59 0.39; W 1.84 -1.26 1.40; W 2.50 0.68 -0.75; N 2.15 0.63 2.05; W -3.11 -1.05 -0.12; W -1.54 -2.28 2.14; W 1.22 -2.66 -1.91; N -2.86 -0.78 1.91; W -1.63 0.47 3.16"}, "at_the_top": {"neighbours": {"N": {"count": 5, "shortest_Å": 1.88, "mean_Å": 2.17}, "W": {"count": 5, "shortest_Å": 2.66, "mean_Å": 3.03}}, "charge_e": 0.77, "volume_Å³": 15.5, "moment_μB": 0.0, "atoms_near": "N -1.87 0.05 -0.18; N 0.95 1.49 -0.91; N 1.68 -1.08 -0.25; N -0.41 1.22 2.10; N 0.14 -1.84 1.73; W 0.36 2.53 0.74; W 2.76 0.72 -0.45; W 1.97 -1.31 1.79; W -3.05 -1.20 0.28; W 1.38 -2.62 -1.49; N 2.27 0.59 2.35; N -0.14 -3.50 -0.84"}, "moving_most_across_the_top": "the guest", "at_the_end": {"neighbours": {"N": {"count": 4, "shortest_Å": 2.06, "mean_Å": 2.12}, "W": {"count": 6, "shortest_Å": 2.67, "mean_Å": 2.9}}, "charge_e": 0.37, "volume_Å³": 14.8, "moment_μB": 0.0}, "jump_Å": 3.04, "neighbours_left_behind": 8, "other_atoms_that_moved_over_1_Å": [], "band": [[0.0, 0.0], [0.4, 0.15], [0.9, 0.08], [1.3, 0.12], [1.7, -0.09], [1.9, -0.09], [2.2, -0.06], [2.5, -0.51], [2.8, -1.42], [3.0, -1.84]], "moved_with_spin": false, "rise_in_the_cell's_pressure_from_start_to_top_GPa": 0.16, "estimated_change_at_a_relaxed_volume_eV": {"barrier": 0.0}}}, {"hop": 4, "cell": 3, "between_sites_of": "W", "doubts": ["Some of these results are doubtful; see the notes after them."], "barrier_eV": {"r²SCAN": 1.69, "PBEsol": 1.64, "RPBE": 1.61}, "end_over_start_eV": {"r²SCAN": 1.63, "PBEsol": 1.57, "RPBE": 1.55}, "substitution_energy_eV": {"r²SCAN": 1.05, "PBEsol": 1.3, "RPBE": 0.88}, "binding_to_the_vacancy_eV": {"r²SCAN": 0.62, "PBEsol": 0.71, "RPBE": 0.31}, "activation_over_the_host's_own_atom_eV": {"r²SCAN": -0.32, "PBEsol": -0.44, "RPBE": -0.18}, "barrier_of_the_host's_own_atom_eV": {"r²SCAN": 1.4, "PBEsol": 1.37, "RPBE": 1.48}, "vacancy's_formation_energy_with_no_guest_eV": {"r²SCAN": 0.33, "PBEsol": 0.96, "RPBE": -0.12}, "log10_of_the_hop's_rate_per_s": {"100 °C": {"r²SCAN": -10.0, "PBEsol": -9.3, "RPBE": -8.8, "spread": 1.2}, "400 °C": {"r²SCAN": 0.5, "PBEsol": 0.8, "RPBE": 1.1, "spread": 0.6}}, "in_r²SCAN": {"with_no_vacancy": {"distance_from_the_site_Å": 0.5, "neighbours": {"N": {"count": 3, "shortest_Å": 2.0, "mean_Å": 2.2}, "W": {"count": 8, "shortest_Å": 2.6, "mean_Å": 2.93}}, "charge_e": 0.03, "volume_Å³": 15.1, "moment_μB": 0.0}, "at_the_start": {"neighbours": {"N": {"count": 2, "shortest_Å": 2.03, "mean_Å": 2.09}, "W": {"count": 6, "shortest_Å": 2.53, "mean_Å": 2.81}}, "charge_e": -0.12, "volume_Å³": 17.5, "moment_μB": 0.0, "atoms_near": "N -1.92 -0.42 0.53; N 0.45 0.88 1.91; W 0.33 2.43 0.65; W 0.46 -1.50 -2.10; W -2.11 -1.11 -1.35; W 2.79 -0.43 -0.44; N -0.03 2.51 -1.42; N 1.81 -2.28 -0.44; W 0.96 1.24 -2.56; N -0.87 -2.77 -1.02; W -2.84 1.31 -0.04; N -1.59 2.71 0.86; N 2.18 -0.39 -2.41; N 1.11 -1.72 2.90; W 2.21 0.16 2.81"}, "at_the_top": {"neighbours": {"N": {"count": 5, "shortest_Å": 1.99, "mean_Å": 2.17}, "W": {"count": 5, "shortest_Å": 2.72, "mean_Å": 2.96}}, "charge_e": 0.78, "volume_Å³": 13.4, "moment_μB": 0.0}, "moving_most_across_the_top": "the guest", "at_the_end": {"neighbours": {"N": {"count": 5, "shortest_Å": 2.04, "mean_Å": 2.09}, "W": {"count": 5, "shortest_Å": 2.64, "mean_Å": 2.9}}, "charge_e": 0.82, "volume_Å³": 13.3, "moment_μB": 0.0}, "jump_Å": 1.91, "neighbours_left_behind": 5, "other_atoms_that_moved_over_1_Å": ["N 1.9"], "band": [[0.0, 0.0], [0.2, 0.71], [0.6, 1.11], [0.9, 0.64], [0.9, 1.01], [1.3, 1.27], [1.6, 1.13], [1.6, 1.28], [1.6, 1.49], [1.7, 1.55], [1.9, 1.51]], "moved_with_spin": false, "rise_in_the_cell's_pressure_from_start_to_top_GPa": 0.4, "estimated_change_at_a_relaxed_volume_eV": {"barrier": -0.01}}, "notes_on_the_results": {"doubts": ["The end lies under 0.05 eV below the top, on the band or in the single points, so the guest may fall straight back.", "At the start, a host atom lies over 1 Å from its place in the hop of the host's own atom."]}}], "run_times": ["r²SCAN relaxations and elastic bands in our DFT code, for a hop into a vacancy, 8 runs (111 atoms): 33 to 143 s each on one H200.", "searches for lower electronic states, and single points in r²SCAN, PBEsol and RPBE, in our DFT code, 13 runs (111 to 112 atoms): 29 to 101 s each on one H200.", "a search for paths on the learned potential PET-MAD-S 1.6, 4 runs (111 atoms): 481 to 609 s each on 4 vCPUs (Intel Xeon).", "r²SCAN relaxations in our DFT code, of a guest on the host's site, 4 runs (112 atoms): 181 to 360 s each on 8 vCPUs (AMD EPYC).", "r²SCAN relaxation of an element's crystal in our DFT code, 2 runs (1 atoms): 9 s each on 8 vCPUs (AMD EPYC).", "PBEsol relaxation of an element's crystal in our DFT code, 2 runs (1 atoms): 7 s each on 8 vCPUs (AMD EPYC).", "RPBE relaxation of an element's crystal in our DFT code, 2 runs (1 atoms): 8 to 9 s each on 8 vCPUs (AMD EPYC).", "searches for lower electronic states, and single points in r²SCAN, PBEsol and RPBE, in our DFT code, 2 runs (112 atoms): 30 to 36 s each on one H100."]}